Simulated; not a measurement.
{"material": "Pnma NiSi(011) on P6₃/mmc NiSb(10-10)", "family": "joints between two conductors", "design": {"substrate": "NiSb", "film": "NiSi", "fit": 1}, "method": "One abrupt interface between two stoichiometric slabs in vacuum, at 0 K, with the film strained to the substrate. Indices are on the axes of each space group's standard setting. Each crystal was relaxed beforehand in r²SCAN+rVV10 in VASP. The learned potential PET-MAD ranked its faces and endings, and with D3 chose the arrangement, and but for magnetic metals and some other magnets set the film's thinning and inner displacements and each slab's far face, which DFT holds as they are. r²SCAN+rVV10 in our DFT code (PAW, 480 eV, dipole correction) relaxed up to 6 Å on each side of the interface, and the same atoms of each slab alone, for up to three pairs of endings. The values are those of the pair with the highest work of separation less the cost of its two cuts, which is the potential's less what the bare slabs gain in DFT.", "check_against_measurements": {"summary": "The works were compared with published values for 30 pairs. The 6 pairs of solid elements, whose values rest on estimated surface energies, were 0.27 J/m² off (root mean square), but the 24 of a metal on a carbide, nitride or boride, mostly measured as liquid drops and then raised by 28% (the median by which the solid metals' calculated surface energies exceed their liquids' measured surface tensions), were 1.3 J/m² too high on average, and their differences hardly beat predicting none (1.15 against 1.26 J/m²). The work functions of 41 faces, nearly all of elements, were 0.31 eV off, and 0.11 eV too low on average. Works between other compounds, and the distance, are unchecked. About a fifth of the library was added after this comparison: most of its magnets, ordered alloys and semimetals, every crystal of over 24 atoms, and those with Pr, Nd or a noble gas.", "properties": {"work of separation": {"bar": "missed, with an error in a change of 1.18 J/m², against a bar of 0.45 and 1.44 for predicting no change", "least_change_taken_as_resolved": "1.45 J/m²"}, "contact potential": {"bar": "missed, with an error in a change of 0.41 eV, against a bar of 0.30 and 0.82 for predicting no change", "least_change_taken_as_resolved": "0.45 eV"}}}, "warnings": ["Nothing tests how far the two crystals would react in time, or whether this interface could be grown. Other faces, endings or oxygen contents can give very different values."], "substrate": {"formula": "NiSb", "space_group": "P6_3/mmc", "lattice_lengths_A": [3.915, 3.915, 5.102], "face": "(10-10)", "cells_in_the_ending": 1, "outer_planes_before_relaxing": "Sb, Ni₂ at 1.1 Å, Sb at 2.3 Å", "on_the_relaxed_bare_face": "each element's outermost atom lies at a depth of 0.0 Å for Sb and 1.2 Å for Ni", "bare_work_function_eV": 4.73}, "film": {"formula": "NiSi", "space_group": "Pnma", "lattice_lengths_A": [5.109, 3.329, 5.567], "face": "(011)", "cells_in_the_ending": 1, "outer_planes_before_relaxing": "Si₂, Ni₂ at 0.8 Å, Ni₂ at 1.1 Å, Si₂ at 1.9 Å", "on_the_relaxed_bare_face": "each element's outermost atom lies at a depth of 0.0 Å for Si and 0.8 Å for Ni", "note": "The lattice lengths are the unstrained crystal's, and the bare levels the strained film's.", "bare_work_function_eV": 4.77}, "fit": "3 cells of NiSi(011) on 5 of NiSb(10-10), with [100] along [0001], in 99.9 Å² and 200 atoms; the film is strained by +0.6% and −0.1% in the plane and +0.1% along its normal", "values": {"work_of_separation_J_per_m2": 2.36, "shortest_distance_across_A": 2.3, "contact_potential_eV": 0.03}, "standard_errors": {}, "definitions": {"work_of_separation_J_per_m2": "The energy to part the interface into two relaxed slabs, with the film still strained.", "shortest_distance_across_A": "The shortest distance between an atom of the substrate and one of the film.", "contact_potential_eV": "The film's work function less the substrate's, on the bare faces that join."}, "search": ["the learned potential PET-MAD, with D3's dispersion, relaxed 32 placings, and has a work of separation of 2.58 J/m² for this one", "NiSb ends, before relaxing and in one cell of its face, in Sb, Ni₂ at 1.1 Å, Sb at 2.3 Å", "NiSi ends, before relaxing and in one cell of its face, in Si₂, Ni₂ at 0.8 Å, Ni₂ at 1.1 Å, Si₂ at 1.9 Å"], "other_endings": [], "bonding": "shortest distance across 2.30 Å (Si–Ni, the film's atom first); contacts within 1.17 times their covalent radii and 0.7 Å of both atoms' shortest: Si–Ni 11.0 per nm² at 2.30–2.62 Å, Ni–Sb 11.0 per nm² at 2.48–3.07 Å, Ni–Ni 2.0 per nm² at 2.68–2.83 Å, Si–Sb 4.0 per nm² at 2.74–2.86 Å", "structure": {"cell_A": [[0.0, 5.102, 0.0], [-19.574, 0.0, 0.0], [0.0, 0.0, 40.32]], "symbols": "Sb Ni Ni Sb Sb Ni Ni Sb Sb Ni Ni Sb Sb Ni Ni Sb Sb Ni Ni Sb Sb Ni Ni Sb Sb Ni Ni Sb Sb Ni Ni Sb Sb Ni Ni Sb Sb Ni Ni Sb Sb Ni Ni Sb Sb Ni Ni Sb Sb Ni Ni Sb Sb Ni Ni Sb Sb Ni Ni Sb Sb Ni Ni Sb Sb Ni Ni Sb Sb Ni Ni Sb Sb Ni Ni Sb Sb Ni Ni Sb Si Si Ni Ni Ni Ni Si Si Si Si Ni Ni Ni Ni Si Si Si Si Ni Ni Ni Ni Si Si Si Si Ni Ni Ni Ni Si Si Si Si Ni Ni Ni Ni Si Si Si Si Ni Ni Ni Ni Si Si Si Si Ni Ni Ni Ni Si Si Si Si Ni Ni Ni Ni Si Si Si Si Ni Ni Ni Ni Si Si Si Si Ni Ni Ni Ni Si Si Si Si Ni Ni Ni Ni Si Si Si Si Ni Ni Ni Ni Si Si Si Si Ni Ni Ni Ni Si Si Si Si Ni Ni Ni Ni Si Si Si Si Ni Ni Ni Ni Si Si", "substrate_atoms": 80, "positions_from_the_learned_potential_A": [[-15.66, 1.27, 6.95], [-13.7, 0.03, 8.11], [-13.7, 2.52, 8.1], [-11.75, 3.83, 9.03], [-13.7, 1.28, 10.31], [-11.74, 5.09, 11.38], [-11.74, 2.56, 11.38], [-13.7, 3.83, 12.5], [-15.66, 1.28, 13.63], [-13.69, 0.0, 14.75], [-13.71, 2.56, 14.72], [-11.73, 3.85, 15.84], [-13.62, 1.31, 16.96], [-15.49, 0.04, 18.14], [-15.53, 2.52, 18.21], [-13.54, 3.87, 19.11], [-11.74, 1.27, 6.95], [-9.79, 0.03, 8.11], [-9.79, 2.52, 8.1], [-7.83, 3.83, 9.03], [-9.79, 1.28, 10.31], [-7.83, 5.09, 11.38], [-7.83, 2.56, 11.38], [-9.79, 3.83, 12.5], [-11.74, 1.28, 13.63], [-9.78, 5.1, 14.71], [-9.78, 2.55, 14.73], [-7.83, 3.79, 15.84], [-9.76, 1.28, 16.93], [-11.64, 0.09, 18.17], [-11.67, 2.55, 18.05], [-9.77, 3.77, 19.11], [-7.83, 1.27, 6.95], [-5.87, 0.03, 8.11], [-5.87, 2.52, 8.1], [-3.92, 3.83, 9.03], [-5.87, 1.28, 10.31], [-3.92, 5.09, 11.38], [-3.91, 2.56, 11.38], [-5.87, 3.83, 12.5], [-7.83, 1.28, 13.63], [-5.87, 5.1, 14.73], [-5.88, 2.56, 14.73], [-3.93, 3.87, 15.89], [-5.94, 1.27, 16.95], [-7.9, 5.09, 18.04], [-7.85, 2.44, 18.25], [-6.0, 3.91, 19.12], [-3.91, 1.27, 6.95], [-1.96, 0.03, 8.11], [-1.96, 2.52, 8.1], [-0.0, 3.83, 9.03], [-1.96, 1.28, 10.31], [-0.0, 5.09, 11.38], [-19.57, 2.56, 11.38], [-1.96, 3.83, 12.5], [-3.91, 1.28, 13.63], [-1.96, 5.1, 14.74], [-1.94, 2.55, 14.8], [-0.01, 3.84, 15.95], [-2.02, 1.24, 17.03], [-4.03, 0.08, 18.3], [-4.09, 2.55, 18.08], [-2.11, 3.6, 19.19], [-19.57, 1.27, 6.95], [-17.62, 0.03, 8.11], [-17.62, 2.52, 8.1], [-15.66, 3.83, 9.03], [-17.62, 1.28, 10.31], [-15.66, 5.09, 11.38], [-15.66, 2.56, 11.38], [-17.62, 3.83, 12.5], [-19.57, 1.28, 13.63], [-17.62, 0.01, 14.77], [-17.63, 2.56, 14.81], [-15.65, 3.82, 15.89], [-17.61, 1.27, 17.1], [-0.2, 5.0, 18.27], [-19.42, 2.32, 18.75], [-17.48, 3.93, 19.15], [-14.54, 4.23, 33.37], [-17.8, 3.43, 33.37], [-12.58, 0.01, 32.65], [-15.85, 2.56, 32.65], [-16.48, 5.04, 32.41], [-13.22, 2.63, 32.41], [-14.54, 0.94, 31.74], [-17.8, 1.62, 31.74], [-13.07, 4.17, 30.67], [-16.33, 3.49, 30.67], [-17.65, 0.06, 29.94], [-14.39, 2.5, 29.94], [-14.96, 5.08, 29.61], [-18.22, 2.58, 29.62], [-13.02, 0.93, 28.83], [-16.28, 1.63, 28.83], [-17.94, 4.19, 27.89], [-14.68, 3.47, 27.89], [-15.99, 0.05, 27.11], [-19.25, 2.52, 27.12], [-13.3, 5.06, 26.77], [-16.56, 2.59, 26.76], [-17.87, 0.92, 25.99], [-14.61, 1.64, 25.99], [-16.23, 4.19, 25.06], [-12.98, 3.48, 25.03], [-14.32, 0.04, 24.25], [-17.57, 2.53, 24.35], [-18.13, 5.06, 24.0], [-14.87, 2.61, 23.91], [-16.23, 0.98, 23.21], [-12.94, 1.59, 23.16], [-14.77, 4.21, 22.15], [-17.95, 3.45, 22.3], [-19.27, 0.06, 21.75], [-16.1, 2.52, 21.4], [-16.73, 0.01, 21.24], [-13.45, 2.53, 21.19], [-14.9, 1.02, 20.18], [-18.11, 1.62, 20.51], [-8.02, 4.23, 33.37], [-11.28, 3.43, 33.37], [-6.06, 0.01, 32.65], [-9.32, 2.56, 32.65], [-9.95, 5.04, 32.41], [-6.69, 2.63, 32.41], [-8.01, 0.94, 31.74], [-11.27, 1.62, 31.74], [-6.54, 4.17, 30.67], [-9.8, 3.49, 30.67], [-11.13, 0.06, 29.94], [-7.87, 2.5, 29.94], [-8.43, 5.08, 29.61], [-11.69, 2.58, 29.62], [-6.5, 0.93, 28.83], [-9.76, 1.63, 28.83], [-11.41, 4.19, 27.89], [-8.15, 3.47, 27.89], [-9.46, 0.05, 27.11], [-12.73, 2.52, 27.12], [-6.78, 5.06, 26.77], [-10.03, 2.59, 26.76], [-11.35, 0.92, 25.99], [-8.09, 1.64, 25.99], [-9.73, 4.18, 25.02], [-6.48, 3.47, 25.02], [-7.79, 0.04, 24.23], [-11.05, 2.52, 24.22], [-11.61, 5.05, 23.89], [-8.35, 2.61, 23.91], [-9.66, 0.95, 23.16], [-6.41, 1.62, 23.13], [-8.09, 4.18, 22.11], [-11.46, 3.46, 22.1], [-12.84, 0.04, 21.33], [-9.47, 2.5, 21.34], [-10.08, 0.02, 21.16], [-6.69, 2.53, 21.09], [-8.06, 0.96, 20.17], [-11.5, 1.56, 20.16], [-1.49, 4.23, 33.37], [-4.76, 3.43, 33.37], [-19.11, 0.01, 32.65], [-2.8, 2.56, 32.65], [-3.43, 5.04, 32.41], [-0.17, 2.63, 32.41], [-1.49, 0.94, 31.74], [-4.75, 1.62, 31.74], [-0.02, 4.17, 30.67], [-3.28, 3.49, 30.67], [-4.6, 0.06, 29.94], [-1.34, 2.5, 29.94], [-1.91, 5.08, 29.61], [-5.17, 2.58, 29.62], [-19.55, 0.93, 28.83], [-3.24, 1.63, 28.83], [-4.89, 4.19, 27.89], [-1.63, 3.47, 27.89], [-2.94, 0.05, 27.11], [-6.2, 2.52, 27.12], [-0.25, 5.06, 26.77], [-3.51, 2.59, 26.76], [-4.82, 0.92, 25.99], [-1.56, 1.64, 25.99], [-3.25, 4.18, 25.03], [-19.54, 3.49, 25.07], [-1.29, 0.04, 24.3], [-4.54, 2.51, 24.25], [-5.12, 5.05, 23.92], [-1.88, 2.58, 23.94], [-3.21, 0.92, 23.1], [-19.47, 1.64, 23.35], [-1.66, 4.22, 22.25], [-4.76, 3.48, 22.13], [-6.11, 0.05, 21.36], [-2.84, 2.46, 21.39], [-3.36, 5.07, 21.0], [-0.34, 2.61, 21.39], [-1.21, 0.86, 20.28], [-4.64, 1.59, 20.17]], "relaxed_positions_A": [[-15.66, 1.27, 6.95], [-13.7, 0.03, 8.11], [-13.7, 2.52, 8.1], [-11.75, 3.83, 9.03], [-13.7, 1.28, 10.31], [-11.74, 5.09, 11.38], [-11.74, 2.56, 11.38], [-13.7, 3.83, 12.5], [-15.66, 1.28, 13.63], [-13.69, -0.01, 14.75], [-13.7, 2.56, 14.73], [-11.73, 3.83, 15.86], [-13.62, 1.31, 16.95], [-15.48, 0.05, 18.16], [-15.53, 2.54, 18.17], [-13.55, 3.87, 19.15], [-11.74, 1.27, 6.95], [-9.79, 0.03, 8.11], [-9.79, 2.52, 8.1], [-7.83, 3.83, 9.03], [-9.79, 1.28, 10.31], [-7.83, 5.09, 11.38], [-7.83, 2.56, 11.38], [-9.79, 3.83, 12.5], [-11.74, 1.28, 13.63], [-9.79, 5.09, 14.71], [-9.78, 2.56, 14.74], [-7.83, 3.81, 15.87], [-9.77, 1.27, 16.93], [-11.65, 0.05, 18.14], [-11.68, 2.53, 18.09], [-9.78, 3.77, 19.15], [-7.83, 1.27, 6.95], [-5.87, 0.03, 8.11], [-5.87, 2.52, 8.1], [-3.92, 3.83, 9.03], [-5.87, 1.28, 10.31], [-3.92, 5.09, 11.38], [-3.91, 2.56, 11.38], [-5.87, 3.83, 12.5], [-7.83, 1.28, 13.63], [-5.87, 5.1, 14.76], [-5.88, 2.56, 14.73], [-3.92, 3.87, 15.92], [-5.94, 1.28, 16.96], [-7.89, 5.1, 18.07], [-7.87, 2.48, 18.21], [-6.0, 3.88, 19.15], [-3.91, 1.27, 6.95], [-1.96, 0.03, 8.11], [-1.96, 2.52, 8.1], [-0.0, 3.83, 9.03], [-1.96, 1.28, 10.31], [-0.0, 5.09, 11.38], [-19.57, 2.56, 11.38], [-1.96, 3.83, 12.5], [-3.91, 1.28, 13.63], [-1.97, 5.09, 14.74], [-1.94, 2.55, 14.83], [-0.01, 3.83, 15.98], [-2.03, 1.21, 17.03], [-4.05, 0.05, 18.31], [-4.07, 2.53, 18.1], [-2.11, 3.63, 19.21], [-19.57, 1.27, 6.95], [-17.62, 0.03, 8.11], [-17.62, 2.52, 8.1], [-15.66, 3.83, 9.03], [-17.62, 1.28, 10.31], [-15.66, 5.09, 11.38], [-15.66, 2.56, 11.38], [-17.62, 3.83, 12.5], [-19.57, 1.28, 13.63], [-17.63, 0.0, 14.79], [-17.63, 2.56, 14.82], [-15.65, 3.84, 15.91], [-17.62, 1.27, 17.11], [-0.18, 5.03, 18.26], [-19.42, 2.34, 18.85], [-17.46, 3.95, 19.18], [-14.58, 4.23, 33.49], [-17.84, 3.43, 33.49], [-12.62, 0.0, 32.77], [-15.88, 2.55, 32.77], [-16.51, 5.04, 32.53], [-13.25, 2.63, 32.53], [-14.57, 0.94, 31.86], [-17.83, 1.62, 31.86], [-13.1, 4.17, 30.79], [-16.36, 3.49, 30.79], [-17.69, 0.06, 30.06], [-14.43, 2.5, 30.06], [-14.99, 5.08, 29.73], [-18.26, 2.58, 29.74], [-13.06, 0.93, 28.95], [-16.32, 1.63, 28.95], [-17.97, 4.19, 28.01], [-14.71, 3.47, 28.01], [-16.02, 0.05, 27.23], [-19.29, 2.52, 27.24], [-13.34, 5.06, 26.89], [-16.59, 2.59, 26.88], [-17.91, 0.92, 26.11], [-14.65, 1.64, 26.11], [-16.24, 4.19, 25.16], [-12.99, 3.47, 25.13], [-14.32, 0.04, 24.34], [-17.58, 2.52, 24.44], [-18.13, 5.06, 24.11], [-14.89, 2.6, 24.02], [-16.23, 0.96, 23.29], [-12.96, 1.59, 23.23], [-14.74, 4.21, 22.22], [-17.94, 3.45, 22.38], [-19.25, 0.06, 21.83], [-16.08, 2.51, 21.52], [-16.71, 0.0, 21.3], [-13.43, 2.53, 21.24], [-14.89, 1.04, 20.22], [-18.09, 1.62, 20.58], [-8.05, 4.23, 33.49], [-11.32, 3.43, 33.49], [-6.09, 0.0, 32.77], [-9.36, 2.55, 32.77], [-9.99, 5.04, 32.53], [-6.73, 2.63, 32.53], [-8.05, 0.94, 31.86], [-11.31, 1.62, 31.86], [-6.58, 4.17, 30.79], [-9.84, 3.49, 30.79], [-11.16, 0.06, 30.06], [-7.9, 2.5, 30.06], [-8.47, 5.08, 29.73], [-11.73, 2.58, 29.74], [-6.53, 0.93, 28.95], [-9.8, 1.63, 28.95], [-11.45, 4.19, 28.01], [-8.19, 3.47, 28.01], [-9.5, 0.05, 27.23], [-12.76, 2.52, 27.24], [-6.81, 5.06, 26.89], [-10.07, 2.59, 26.88], [-11.39, 0.92, 26.11], [-8.12, 1.64, 26.11], [-9.74, 4.19, 25.12], [-6.49, 3.46, 25.12], [-7.8, 0.04, 24.32], [-11.06, 2.52, 24.31], [-11.63, 5.06, 24.0], [-8.37, 2.6, 24.0], [-9.68, 0.94, 23.23], [-6.42, 1.61, 23.19], [-8.08, 4.19, 22.18], [-11.44, 3.46, 22.18], [-12.82, 0.04, 21.4], [-9.46, 2.51, 21.4], [-10.06, 0.02, 21.22], [-6.69, 2.54, 21.17], [-8.06, 0.99, 20.2], [-11.49, 1.53, 20.19], [-1.53, 4.23, 33.49], [-4.79, 3.43, 33.49], [-19.14, 0.0, 32.77], [-2.83, 2.55, 32.77], [-3.46, 5.04, 32.53], [-0.2, 2.63, 32.53], [-1.52, 0.94, 31.86], [-4.79, 1.62, 31.86], [-0.06, 4.17, 30.79], [-3.32, 3.49, 30.79], [-4.64, 0.06, 30.06], [-1.38, 2.5, 30.06], [-1.94, 5.08, 29.73], [-5.21, 2.58, 29.74], [-19.58, 0.93, 28.95], [-3.27, 1.63, 28.95], [-4.92, 4.19, 28.01], [-1.66, 3.47, 28.01], [-2.97, 0.05, 27.23], [-6.24, 2.52, 27.24], [-0.29, 5.06, 26.89], [-3.55, 2.59, 26.88], [-4.86, 0.92, 26.11], [-1.6, 1.64, 26.11], [-3.26, 4.19, 25.13], [-19.55, 3.49, 25.17], [-1.31, 0.03, 24.39], [-4.54, 2.51, 24.33], [-5.13, 5.05, 24.01], [-1.88, 2.58, 24.04], [-3.21, 0.93, 23.16], [-19.48, 1.63, 23.43], [-1.64, 4.22, 22.32], [-4.76, 3.48, 22.19], [-6.1, 0.05, 21.39], [-2.83, 2.47, 21.43], [-3.34, 5.07, 21.06], [-0.32, 2.6, 21.48], [-1.17, 0.86, 20.32], [-4.63, 1.6, 20.21]], "largest_force_eV_per_A": 0.029}, "run_times": ["structure search with the learned potential PET-MAD and D3 (200 atoms): 275 s on 16 vCPUs (AMD EPYC).", "r²SCAN+rVV10 relaxation of a slab in our DFT code, 3 runs (80 to 200 atoms): 88 to 1,420 s each on 16 vCPUs (Intel Xeon).", "r²SCAN+rVV10 single point of a slab in our DFT code, 3 runs (80 to 200 atoms): 93 to 1,059 s each on 16 vCPUs (Intel Xeon)."]}